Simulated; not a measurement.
{"formula": "InAlP2", "space_group": "P-4m2", "property": "a dopant's or impurity's charge states, levels and formation energy", "of": {"defect": "F on P's site"}, "series": ["Guests on P's site in InAlP2 (P-4m2)", "F on P's site in different crystals"], "results": {"r²SCAN": {"method": {"name": "r²SCAN supercell at one k-point, searched from several starting structures in PBEsol, corrected for its size, and set against HSE06's band edges, with the energies of the states that are stable or nearly so from a larger supercell of 96 atoms", "program": "VASP 6.6.1 for the supercells and the alignment of the band edges, and our DFT code for the host's permittivities, gap in HSE06 and competing phases, with our own scripts for the search, the relaxations and the size correction", "known_error": "As it's run here, against 16 measured levels of s and p elements on a site (12 in Si or Ge), this method was 0.09 eV off on average, or 7% of the gap (34% at worst), where guessing mid-gap is 31% off. That passed our mark. It gave no value for 2 more. The tests of the method as it's run here weren't blind: the calculation, and our rules for which values count, were refined after results on those cases had been seen, though nothing was fitted to them. Formation energies were checked only for 8 interstitial 3d metals in Si, and were 0.43 eV (16%) from measured ones on average, and mostly too low.", "formation_energies": "They are VASP's, all raised by 0.03 eV, which is our DFT code's difference from it on single points at a charge of 0, each with its own elements. That is because VASP's PAW files here are lighter."}, "values": {"host_band_gap_in_HSE06_eV": 2.27, "stable_charges": [2, 0, -1, -2], "transition_levels": [{"charges": "+2/0", "above_valence_band_eV": 0.64, "below_conduction_band_eV": 1.62}, {"charges": "0/-1", "above_valence_band_eV": 2.17, "below_conduction_band_eV": 0.1}, {"charges": "-1/-2", "above_valence_band_eV": 2.2, "below_conduction_band_eV": 0.07}], "formation_energy_with_fermi_level_at_valence_band_top_eV": {"+2": 0.89, "+1": 1.8, "0": 2.18, "-1": 4.35, "-2": 6.54}, "formation_energy_with_fermi_level_in_mid_gap_eV": 2.18, "growth_for_these_energies": {"favours_the_defect": "most", "chemical_potentials_from_elements_at_0_K_eV": {"F": -4.92, "P": -0.76}, "in_equilibrium_with": ["the phases into which the crystal would decompose, in its place", "elemental In", "solid InP from the Materials Project", "solid AlP from the Materials Project", "solid AlF₃ from the Materials Project"]}, "unpaired_electrons": {"+2": 0, "0": 0, "-1": 1, "-2": 0}}, "bader_charges": {"method": "Bader's partition of r²SCAN's density in our DFT code, on VASP's structures and spins, in units of e. They are usually much smaller than formal charges.", "by_the_cell's_charge": {"+2": {"guest": -0.92, "atom_that_it_replaces": -1.59, "nearest_neighbours": [{"element": "Al", "count": 1, "mean_charge": 2.33, "in_the_perfect_crystal": 2.2}]}, "0": {"guest": -1.0, "atom_that_it_replaces": -1.59, "nearest_neighbours": [{"element": "Al", "count": 2, "mean_charge": 2.27, "in_the_perfect_crystal": 2.2}]}, "−1": {"guest": -1.0, "atom_that_it_replaces": -1.59, "nearest_neighbours": [{"element": "Al", "count": 2, "mean_charge": 2.09, "in_the_perfect_crystal": 2.2}]}, "−2": {"guest": -0.94, "atom_that_it_replaces": -1.59, "nearest_neighbours": [{"element": "Al", "count": 1, "mean_charge": 2.31, "in_the_perfect_crystal": 2.2}]}}}, "second_code": {"method": "Our DFT code repeated the stable states in r²SCAN as single points on VASP's structures and spins, with its own PAW files and its own energies of the elements. It then searched each for a lower electronic state, with the spin free and the atoms held. The structures, the band edges, any change in a larger supercell and any hydrogen-like estimate are taken from the first calculation, so those aren't checked.", "levels_above_valence_band": {"(+2/0)": {"VASP_eV": 0.64, "dft_eV": 0.65, "difference_as_percent_of_the_gap": 0.1}, "(0/−1)": {"VASP_eV": 2.17, "dft_eV": 2.17, "difference_as_percent_of_the_gap": -0.1}, "(−1/−2)": {"VASP_eV": 2.2, "dft_eV": 2.18, "difference_as_percent_of_the_gap": -0.8}}, "formation_energy_from_the_elements_in_mid_gap": {"VASP_eV": -2.02, "dft_eV": -1.99, "difference_as_percent": 1.7}, "search_by_charge": {"+2": "It found no state more than 0.05 eV lower.", "0": "It found no state more than 0.05 eV lower.", "−1": "It found no state more than 0.05 eV lower.", "−2": "It found no state more than 0.05 eV lower."}}, "g0w0": {"method": "Our DFT code ran G₀W₀ from r²SCAN, without spin–orbit coupling, on the host's own cell, with a k-mesh of 4×4×3, and on the defect's closed shells, with the supercell's 48 sites and one k-point. A closed shell's quasiparticle gives the level with the atoms held, and our own code corrects that for the cell's size, taking its charge as a point. VASP's energy of the relaxation that follows is added where an electron leaves, and subtracted where one arrives. A level that takes several electrons at once is the mean of its steps. These levels weren't converged in the cell's size or checked against measurements, and a d or f level can depend strongly on the functional from which G₀W₀ starts.", "host's_gap_eV": 2.49, "levels": {"(+2/0)": {"r²SCAN's_level_as_percent_of_HSE06's_gap": 28, "G₀W₀'s_level_above_its_valence_band_eV": 0.72, "as_percent_of_its_gap": 29, "steps": [{"from_charge": 2, "to_charge": 1, "G₀W₀'s_level_with_the_atoms_held_eV": 1.41, "r²SCAN's_relaxation_energy_eV": 0.47, "change_in_a_larger_supercell_eV": 0.09}, {"from_charge": 0, "to_charge": 1, "G₀W₀'s_level_with_the_atoms_held_eV": -0.13, "r²SCAN's_relaxation_energy_eV": 0.54, "change_in_a_larger_supercell_eV": 0.01}]}, "(−1/−2)": {"r²SCAN's_level_as_percent_of_HSE06's_gap": 97, "G₀W₀'s_level_above_its_valence_band_eV": 2.32, "as_percent_of_its_gap": 93, "steps": [{"from_charge": -2, "to_charge": -1, "G₀W₀'s_level_with_the_atoms_held_eV": 2.01, "r²SCAN's_relaxation_energy_eV": 0.25, "change_in_a_larger_supercell_eV": 0.05}]}}}}, "HSE06": {"method": {"name": "HSE06 supercell at one k-point, with the atoms relaxed from where r²SCAN left them after a search in PBEsol, and corrected for its size, with r²SCAN's changes of energy in a larger supercell of 96 atoms", "program": "Our DFT code, after the semilocal runs in VASP 6.6.1, with our own scripts for the search, the relaxations and the size correction", "known_error": "As it's run here, against 18 measured levels of s and p elements on a site (13 in Si or Ge), this method was 0.08 eV off on average, or 9% of the gap (36% at worst), and mostly too high, where guessing mid-gap is 32% off. That passed our mark. The tests of the method as it's run here weren't blind: the calculation, and our rules for which values count, were refined after results on those cases had been seen, though nothing was fitted to them."}, "values": {"host_band_gap_eV": 2.27, "stable_charges": [2, 0, -2], "further_charges_may_be_stable": true, "transition_levels": [{"charges": "+2/0", "above_valence_band_eV": 0.7, "below_conduction_band_eV": 1.56}, {"charges": "0/-2", "above_valence_band_eV": 2.16, "below_conduction_band_eV": 0.11}]}, "second_code": {"method": "For a random sample, VASP repeated this study in HSE06 with its own PAW files, from the same structures of r²SCAN's, which it relaxed. It shares the host's gap, the step from the supercell's k-point to the valence-band top, the permittivity and r²SCAN's changes in a larger supercell. It tried only the spins that r²SCAN had, and made no search for a lower state.", "levels_above_valence_band": {"(+2/0)": {"dft_eV": 0.7, "VASP_eV": 0.71, "difference_as_percent_of_the_gap": 0.4}, "(0/−2)": {"dft_eV": 2.16, "VASP_eV": 2.17, "difference_as_percent_of_the_gap": 0.3}}, "formation_energy_from_the_elements_in_mid_gap": {"dft_eV": -1.78, "VASP_eV": -1.83, "difference_as_percent": -2.6}}}, "DD-RSH-CAM": {"method": {"name": "DD-RSH-CAM supercell at one k-point, with the atoms relaxed from where r²SCAN left them after a search in PBEsol, and corrected for its size, with r²SCAN's changes of energy in a larger supercell of 96 atoms", "program": "Our DFT code, after the semilocal runs in VASP 6.6.1, with our own scripts for the search, the relaxations and the size correction", "known_error": "As it's run here, against 16 measured levels of s and p elements on a site (13 in Si or Ge), this method was 0.10 eV off on average, or 10% of the gap (42% at worst), and mostly too high, where guessing mid-gap is 31% off. That passed our mark. It gave no value for 2 more. The tests of the method as it's run here weren't blind: the calculation, and our rules for which values count, were refined after results on those cases had been seen, though nothing was fitted to them."}, "values": {"host_band_gap_eV": 2.38, "stable_charges": [2, 0, -2], "further_charges_may_be_stable": true, "transition_levels": [{"charges": "+2/0", "above_valence_band_eV": 0.74, "below_conduction_band_eV": 1.63}, {"charges": "0/-2", "above_valence_band_eV": 2.21, "below_conduction_band_eV": 0.17}]}, "second_code": {"method": "For a random sample, VASP repeated this study in DD-RSH-CAM with its own PAW files, from the same structures of r²SCAN's, which it relaxed. It shares the host's gap, the step from the supercell's k-point to the valence-band top, the permittivity and r²SCAN's changes in a larger supercell. It tried only the spins that r²SCAN had, and made no search for a lower state.", "levels_above_valence_band": {"(+2/0)": {"dft_eV": 0.74, "VASP_eV": 0.75, "difference_as_percent_of_the_gap": 0.3}, "(0/−2)": {"dft_eV": 2.21, "VASP_eV": 2.18, "difference_as_percent_of_the_gap": -0.9}}}}}, "formation_energy_from_the_elements_in_mid_gap": {"about": "The guest comes from its element at 0 K, and any atom that it replaces returns to its own, so no compound limits their chemical potentials. The Fermi level is in the middle of HSE06's gap, and each method has its own lowest charge there. The elements have r²SCAN's structures and magnetic orders in each method, but for weak moments and moves worth under 0.05 eV, and any change that r²SCAN found in a larger supercell is added in each. Unless it's noted otherwise, the r²SCAN and rev-vdW-DF2 values are VASP's, shifted by our DFT code's difference from it on single points in r²SCAN. The HSE06 value comes from the same code and supercells as its levels, with no dispersion forces. The rev-vdW-DF2 value comes from single points in VASP on r²SCAN's structures and spins, at each charge within 0.5 eV of the lowest in r²SCAN. HSE06's and rev-vdW-DF2's formation energies haven't been checked against measurements.", "r²SCAN": {"program": "VASP, shifted towards our DFT code", "charge": 0, "energy_eV": -1.99}, "HSE06": {"program": "our DFT code", "charge": 0, "energy_eV": -1.78, "by_charge_with_fermi_level_at_valence_band_top_eV": {"+2": -3.19, "0": -1.78, "−2": 2.53}}, "rev-vdW-DF2": {"program": "VASP, shifted towards our DFT code", "charge": 0, "energy_eV": -2.25}, "agreement": {"on_the_sign": "they agree", "spread_eV": 0.47, "spread_as_percent_of_the_mean_size": 23}}, "explaining_quantities": {"about": "These are for the first supercell, and the charges that came out stable, except those whose energy is only an estimate. Each functional relaxes from the last one's structure, and stops once it's predicted to gain under 8 meV more (16 in r²SCAN, after its first step), so distances may be a few hundredths of an Å off its own minimum, or still the last one's. One k-point can split bonds that should be equal, by as much as 6% for a soft centre in a narrow gap, and so a splitting of that size doesn't show a real distortion. A guest's move off its site may be false too. Orbitals are Kohn–Sham ones at the supercell's one k-point, which misses the band edges, and count from that functional's own valence-band top with no correction for the cell's charge, so they aren't transition levels. The nearest atoms needn't all be bonded.", "host_band_edges_on_r²SCAN's_structure_with_the_mean_potentials_aligned": {"r²SCAN": {"valence_band_top_eV": 0.0, "conduction_band_bottom_eV": 1.92}, "HSE06": {"valence_band_top_eV": -0.27, "conduction_band_bottom_eV": 2.0}}, "host_static_permittivity_in_r²SCAN_principal_values": [10.9, 10.9, 11.0], "r²SCAN": {"moments_and_shares": "within VASP's atomic spheres", "nearest_atoms_of_the_replaced_atom_Å": {"Al": [2.39, 2.39], "In": [2.54, 2.54]}, "by_charge": {"+2": {"nearest_atoms_Å": {"Al": [1.78], "In": [2.86, 2.87], "P": [3.32]}, "guest_off_its_site_Å": 0.76, "largest_move_of_a_host_atom_Å": 0.59, "the_cell's_moment_μB": 0, "highest_filled_orbital": {"eV": -0.42, "percent_on_the_guest": 0}, "lowest_empty_orbital": {"eV": 1.37, "percent_on_the_guest": 4}}, "0": {"nearest_atoms_Å": {"Al": [1.9, 1.91], "In": [3.19, 3.21]}, "guest_off_its_site_Å": 1.16, "the_cell's_moment_μB": 0, "highest_filled_orbital": {"eV": -0.21, "percent_on_the_guest": 3}, "lowest_empty_orbital": {"eV": 2.03, "percent_on_the_guest": 2}}, "-1": {"nearest_atoms_Å": {"Al": [1.79, 2.1], "In": [3.02], "P": [3.11]}, "guest_off_its_site_Å": 1.24, "largest_move_of_a_host_atom_Å": 0.64, "the_cell's_moment_μB": 1, "moment_on_the_guest_μB": 0.02, "highest_filled_orbital": {"eV": 1.37, "percent_on_the_guest": 3}, "lowest_empty_orbital": {"eV": 1.96, "percent_on_the_guest": 2}}, "-2": {"nearest_atoms_Å": {"Al": [1.71, 3.12], "In": [2.55, 2.89]}, "guest_off_its_site_Å": 1.13, "largest_move_of_a_host_atom_Å": 1.05, "the_cell's_moment_μB": 0, "highest_filled_orbital": {"eV": 1.29, "percent_on_the_guest": 2}, "lowest_empty_orbital": {"eV": 2.25, "percent_on_the_guest": 1}}}}, "HSE06": {"moments_and_shares": "Hirshfeld's and Voronoi's, in our DFT code", "nearest_atoms_of_the_replaced_atom_Å": {"Al": [2.39, 2.39], "In": [2.54, 2.54]}, "by_charge": {"+2": {"nearest_atoms_Å": {"Al": [1.77], "In": [2.9, 2.91], "P": [3.33]}, "guest_off_its_site_Å": 0.76, "largest_move_of_a_host_atom_Å": 0.61, "the_cell's_moment_μB": 0, "highest_filled_orbital": {"eV": -0.47, "percent_on_the_guest": 0}, "lowest_empty_orbital": {"eV": 1.91, "percent_on_the_guest": 10}}, "0": {"nearest_atoms_Å": {"Al": [1.9, 1.91], "In": [3.2], "P": [3.22]}, "guest_off_its_site_Å": 1.18, "largest_move_of_a_host_atom_Å": 0.47, "the_cell's_moment_μB": 0, "highest_filled_orbital": {"eV": -0.22, "percent_on_the_guest": 4}, "lowest_empty_orbital": {"eV": 2.4, "percent_on_the_guest": 3}}, "-2": {"nearest_atoms_Å": {"Al": [1.7, 3.14], "In": [2.57, 2.92]}, "guest_off_its_site_Å": 1.14, "largest_move_of_a_host_atom_Å": 1.1, "the_cell's_moment_μB": 0, "highest_filled_orbital": {"eV": 1.27, "percent_on_the_guest": 2}, "lowest_empty_orbital": {"eV": 2.62, "percent_on_the_guest": 2}}}}, "DD-RSH-CAM": {"moments_and_shares": "Hirshfeld's and Voronoi's, in our DFT code", "nearest_atoms_of_the_replaced_atom_Å": {"Al": [2.39, 2.39], "In": [2.54, 2.54]}, "by_charge": {"+2": {"nearest_atoms_Å": {"Al": [1.69], "In": [3.0, 3.0], "P": [3.28]}, "guest_off_its_site_Å": 0.79, "largest_move_of_a_host_atom_Å": 0.59, "the_cell's_moment_μB": 0, "highest_filled_orbital": {"eV": -0.45, "percent_on_the_guest": 0}, "lowest_empty_orbital": {"eV": 2.03, "percent_on_the_guest": 10}}, "0": {"nearest_atoms_Å": {"Al": [1.89, 1.9], "In": [3.19], "P": [3.21]}, "guest_off_its_site_Å": 1.17, "largest_move_of_a_host_atom_Å": 0.47, "the_cell's_moment_μB": 0, "highest_filled_orbital": {"eV": -0.22, "percent_on_the_guest": 4}, "lowest_empty_orbital": {"eV": 2.52, "percent_on_the_guest": 3}}, "-2": {"nearest_atoms_Å": {"Al": [1.69, 3.14], "In": [2.55, 2.91]}, "guest_off_its_site_Å": 1.14, "largest_move_of_a_host_atom_Å": 1.08, "the_cell's_moment_μB": 0, "highest_filled_orbital": {"eV": 1.29, "percent_on_the_guest": 2}, "lowest_empty_orbital": {"eV": 2.75, "percent_on_the_guest": 2}}}}}, "structure": {"host": {"relaxed_in": "r²SCAN", "relaxed_by": "our DFT code", "cell": {"a": 4.016, "c": 5.694}, "sites": [["In", "1a", 0, 0, 0], ["Al", "1c", 0.5, 0.5, 0.5], ["P", "2g", 0, 0.5, 0.2724]], "starting_structure": "a calculated one, made by putting other elements into a structure from the Materials Project or the Crystallography Open Database and relaxing it with the learned potential PET-OMat"}, "defect_in_r²SCAN": {"supercell_vectors_Å": [[-4.016, -8.033, -5.694], [4.016, -8.033, 5.694], [-8.033, 4.016, 5.694]], "the_16_nearest_atoms_from_the_guest_by_charge_Å": {"+2": [["Al", -1.29, 0.0, 1.22], ["In", 0.72, -2.2, -1.68], ["In", 0.7, 2.22, -1.68], ["P", -3.32, 0.02, 0.01], ["P", -1.21, -1.97, 2.56], ["P", -1.22, 1.97, 2.56], ["Al", 3.28, -0.01, 1.63], ["P", -1.31, -1.99, -3.09], ["P", -1.32, 2.01, -3.09], ["P", 0.77, -3.97, 0.07], ["P", 0.74, 3.98, 0.08], ["In", -3.31, -2.0, -1.5], ["In", -3.32, 2.03, -1.51], ["P", 2.77, -2.02, 2.65], ["P", 2.78, 2.02, 2.65], ["Al", -1.26, -4.01, 1.34]], "0": [["Al", -1.87, -0.01, 0.34], ["Al", 1.88, -0.01, 0.35], ["In", -0.02, 1.53, -2.8], ["In", -0.03, -1.59, -2.79], ["P", 1.98, 2.04, 1.5], ["P", -2.01, 2.02, 1.52], ["P", 1.99, -2.07, 1.48], ["P", -2.0, -2.05, 1.5], ["In", 0.01, -2.06, 3.05], ["In", -0.01, 2.03, 3.08], ["P", 0.03, 3.74, -1.24], ["P", -0.03, -3.79, -1.22], ["P", 3.83, -0.01, -1.11], ["P", -3.83, -0.03, -1.12], ["Al", -1.94, 3.96, 0.13], ["Al", 2.03, 3.96, 0.08]], "-1": [["Al", 1.75, 0.01, 0.4], ["Al", -2.09, 0.17, -0.03], ["In", -0.53, 1.45, -2.6], ["P", 1.77, -2.06, 1.5], ["P", 1.75, 2.09, 1.52], ["P", -2.26, -1.88, 1.32], ["In", -0.3, -1.58, -2.83], ["P", -2.3, 2.06, 1.43], ["In", -0.31, -1.99, 2.95], ["In", -0.31, 2.06, 3.01], ["P", 3.6, 0.02, -1.15], ["P", -0.29, -3.75, -1.22], ["P", -0.29, 3.79, -1.22], ["Al", 1.71, -3.98, 0.1], ["Al", 1.71, 4.0, 0.09], ["P", -4.26, 0.02, -1.19]], "-2": [["Al", 1.38, 0.05, 1.01], ["In", -1.48, 1.26, -1.65], ["In", -0.99, -1.52, -2.25], ["Al", -3.06, 0.34, 0.54], ["P", 1.13, -2.0, 2.17], ["P", 1.09, 2.09, 2.17], ["P", 3.18, 0.09, -0.49], ["P", -0.92, -3.7, -0.57], ["P", -2.93, -1.75, 1.93], ["P", -1.02, 3.78, -0.58], ["P", 0.84, 1.99, -3.48], ["In", 3.02, -1.94, -2.02], ["In", -0.98, -1.9, 3.58], ["Al", 1.04, -3.96, 0.79], ["Al", 0.94, 4.0, 0.73], ["In", 2.96, 2.07, -2.12]]}}}, "notes": {"on all the methods": ["Charges from +2 to −2 were calculated, in a supercell of 48 atoms whose images lie 10.6 Å apart. There, at one mean-value k-point, away from Γ, VASP relaxed 78 defect structures with PBEsol, and then, with r²SCAN, the best at each charge that the defect held. A relaxation stops, often at its first step in the second functional, once it is predicted to gain under 4 meV more in the first or 8 meV in the second (16 after its first step), and that gain is counted. One that runs out of steps may have up to 50 meV left. The size correction (after Kumagai and Oba) uses a static permittivity of 10.9 to 11.0 by axis. Of the structures in PBEsol, 52 began from random distortions, at charges of +2, +1, 0, −1 and −2. Where PBEsol left other forms near the best there, the lowest few were relaxed in r²SCAN too. Last, four in PBEsol began from the best structure of a nearby charge. That stage, with its finds carried to nearby charges, lowered the first supercell's own state by 0.12 eV at −2. Since the first supercell's size can decide between close structures, nine more of them, at charges of +2, −1 and −2, were relaxed in r²SCAN in a larger one too. No clearly lower state came of that.", "Only the nearest neighbours are listed, so longer bonds may be left out.", "Every value leaves out spin–orbit coupling, which in r²SCAN narrows the host's gap by 0.05 eV (3%).", "The host was relaxed with its symmetry kept. On a coarser k-mesh that both codes took, VASP's gap with the supercell's PAW files differs from our DFT code's in HSE06 by +0.003 eV (+0.1%), and in DD-RSH-CAM by +0.011 eV (+0.5%).", "DD-RSH-CAM's share of exact exchange comes from the electronic permittivity in r²SCAN, and wasn't made self-consistent. Fitted to the screening in the random-phase approximation on r²SCAN's bands, its inverse range is 1.22 Å⁻¹.", "The search can still miss a lower structure. In 91 settled defects of a random sample, twelve further random starting structures at each charge that they held lowered the least energy at some Fermi level by over 0.1 eV in 11, in r²SCAN's first supercell. The median of those falls was 0.4 eV (17% of the gap), and the largest 1.9 eV. Counting unstable charges too, 27 of 424 states fell by over 0.1 eV. This record's values include no such further random structures.", "At a charge of −2, the stage with random starts replaced the search's earlier state, for a gain of under 0.5 eV. That earlier state may not have gone on to any larger supercell or hybrid, where it could be the lower. ", "To scale any error here, 0.1 eV is 4.4% of this crystal's gap in HSE06. The tests and other runs of ours that the methods' notes cite mostly used earlier builds of the programs."], "on r²SCAN": ["Aligned by the mean electrostatic potential, HSE06's valence-band top lies 0.27 eV below r²SCAN's, and its conduction-band bottom 0.08 eV above r²SCAN's, whose gap is 1.92 eV with the supercell's settings. Unless it is said below, a deep level stays put while those edges move, so its depth changes by that edge's shift.", "With r²SCAN, VASP also relaxed the states that are stable or nearly so in a larger supercell, of 96 atoms whose images lie 13.9 Å apart, and corrected them likewise. That changed their energies by +0.03 eV at +2, +0.12 eV at +1, +0.12 eV at 0, +0.09 eV at −1 and +0.15 eV at −2. The results include those changes, while the structures and the relaxation that follows a capture are the first cell's. Any other charge takes the change of the nearest one that was repeated. Counting from the valence-band top, the first cell alone gave (+2/0) at 0.60 eV; (0/−2) at 2.17 eV. A still larger cell might move the formation energy by up to as much again, either way.", "The level (+2/0) takes more than one electron at once (negative U), and there the charge +1 lies 0.27 eV higher.", "At a charge of +2, it has 1 Al at 1.78 Å, where P had 2 Al at 2.39 Å and 2 In at 2.54 Å (of which 2 In are now 2.86 Å away and 1 Al is now 3.66 Å away), and lies 0.8 Å off the site. At a charge of 0, it has 2 Al at 1.91 Å, where P had 2 Al at 2.39 Å and 2 In at 2.54 Å (of which 2 In are now 3.19 to 3.21 Å away), and lies 1.2 Å off the site. At a charge of −1, with one unpaired electron and 48% of the atoms' spin on one In, one Al and one P, it has 2 Al at 1.79 to 2.10 Å, where P had 2 Al at 2.39 Å and 2 In at 2.54 Å (of which 2 In are now 3.02 to 3.25 Å away), and lies 1.2 Å off the site. At a charge of −2, it has 1 Al at 1.71 Å and 1 In at 2.55 Å, where P had 2 Al at 2.39 Å and 2 In at 2.54 Å (of which 1 In is now 2.89 Å away and 1 Al is now 3.12 Å away), and lies 1.1 Å off the site, and one In atom has moved 1.0 Å towards the defect's site.", "These energies put the crystal 14 meV per atom above its competing phases of other formulas, which is within the functional's error, so it is taken as level with them, which narrows the chemical potentials' range or fixes them.", "The atoms then move, by 8.7 amu^½ Å in mass-weighted distance, and give 0.47 eV to phonons, so the emission peaks at 0.88 eV. Of that relaxation, 0.03 eV is the correction for the cell's size, mostly for the ions' polarisation beyond it. The motion and its forces are only those within the cell. By the forces that set off that motion, the phonons' mean energy is 21 meV, and so the Huang–Rhys factor is 22. That makes the band 0.24 eV wide at half its height in the cold, and 0.38 eV at 300 K. The two states' parabolas cross 0.41 eV up, which is the classical barrier to capture without light. Any error in HSE06's gap passes into these energies. That isn't among the levels above, since the state at a charge of +1 misses being stable by 0.27 eV where it comes nearest. In that state, with one unpaired electron and 53% of the atoms' spin on two In, it has 2 Al at 1.93 Å, where P had 2 Al at 2.39 Å and 2 In at 2.54 Å (of which 2 In are now 3.33 Å away), and lies 1.0 Å off the site. Stiff modes rule the phonons' mean energy, so the Huang–Rhys factor is a lower bound. In our tests of an earlier version of this method in GaN, emission peaks were 0.15 to 0.9 eV too low, or 4 to 26% of its gap.", "That near the conduction-band bottom, and at so high a charge, (−1/−2) may not lie in the gap at all, given the error of the correction for the cell's size.", "F₂ is taken as no richer than at 1000 K and 1 bar, and all else is at 0 K.", "The level (−1/−2) lies inside r²SCAN's own conduction band, and would leave the gap if it moved with that edge to HSE06's. The charge −1 is stable by only 0.01 eV, which is within this method's error, so it may not be stable at all.", "The chemical potentials rest on energies at 0 K in r²SCAN, by our DFT code, of the elements, the host and any competing phases, each relaxed within its symmetry and searched for lower magnetic states in small cells. Those phases were picked from lists of known and predicted crystals by earlier calculations and learned potentials' estimates, so one may have been missed. Unmeasured cells that seem to be only the host with a little of the guest weren't counted."], "on HSE06": ["Our DFT code then relaxed the perfect cell and five of the defect's structures in HSE06, on the same lattice. The perfect cell's atoms hardly moved. The valence-band top and the gap of 2.27 eV are HSE06's by our DFT code for the crystal's own cell, whose atoms were relaxed likewise, but on a k-mesh and with its symmetry kept. That hardly changed the gap.", "At each structure's end our DFT code searched for a lower electronic state, with the net spin free. The atoms were held in that search, so it can miss a state that is lower only once they have moved. For the states that count it found none more than 0.03 eV lower.", "With r²SCAN, VASP also relaxed the states that are stable or nearly so in a larger supercell, of 96 atoms whose images lie 13.9 Å apart, and corrected them likewise. That changed their energies by +0.03 eV at +2, +0.12 eV at +1, +0.12 eV at 0, +0.09 eV at −1 and +0.15 eV at −2. HSE06 wasn't run in that cell, and its energies at those charges are given the same changes. Any other charge takes the change of the nearest one that was repeated.", "As the Fermi level rises through the gap, the defect's charge goes from +2 to 0, then −2. (+2/0) lies 0.70 eV above the valence-band top and 1.56 eV below the conduction-band bottom. It takes more than one electron at once (negative U), and there the charge +1 lies 0.31 eV higher. (0/−2) lies 2.16 eV above the valence-band top and 0.11 eV below the conduction-band bottom. It takes more than one electron at once, but there the charge −1 lies 0.04 eV higher, so near that a negative U isn't shown.", "Counting from the valence-band top, the study from r²SCAN's energies, in the same gap, has (+2/0) at 0.64 eV; (0/−1) at 2.17 eV; (−1/−2) at 2.20 eV.", "At a charge of +2, it has 1 Al at 1.77 Å, where P had 2 Al at 2.39 Å and 2 In at 2.54 Å (of which 2 In are now 2.91 Å away and 1 Al is now 3.68 Å away), and lies 0.8 Å off the site. At a charge of 0, it has 2 Al at 1.91 Å, where P had 2 Al at 2.39 Å and 2 In at 2.54 Å (of which 2 In are now 3.20 to 3.22 Å away), and lies 1.2 Å off the site. At a charge of −2, it has 1 Al at 1.70 Å and 1 In at 2.57 Å, where P had 2 Al at 2.39 Å and 2 In at 2.54 Å (of which 1 In is now 2.92 Å away and 1 Al is now 3.14 Å away), and lies 1.1 Å off the site, and one In atom has moved 1.1 Å towards the defect's site.", "The defect's own relaxation in HSE06 gained 0.02 eV at +2, 0.01 eV at +1, 0.01 eV at 0, 0.01 eV at −1 and 0.03 eV at −2.", "The following capture's numbers are only for information, and aren't settled, since one of its two states isn't counted as stable. At a charge of +2 the defect can capture an electron from the conduction-band bottom, which frees 1.25 eV. The atoms then move, by 8.9 amu^½ Å in mass-weighted distance, and give 0.48 eV to phonons, so the emission peaks at 0.77 eV. Of that relaxation, 0.03 eV is the correction for the cell's size, mostly for the ions' polarisation beyond it. The motion and its forces are only those within the cell. By the forces that set off that motion, the phonons' mean energy is 23 meV, and so the Huang–Rhys factor is 21. That makes the band 0.25 eV wide at half its height in the cold, and 0.38 eV at 300 K. The two states' parabolas cross 0.30 eV up, which is the classical barrier to capture without light. Any error in HSE06's gap passes into these energies. This capture is at the level (+2/+1), 1.02 eV above the valence-band top and 1.25 eV below the conduction-band bottom. That isn't among the levels above, since the state at a charge of +1 misses being stable by 0.31 eV where it comes nearest. In that state, with one unpaired electron and 49% of the atoms' spin on two In, it has 2 Al at 1.93 Å, where P had 2 Al at 2.39 Å and 2 In at 2.54 Å (of which 2 In are now 3.35 Å away), and lies 1.0 Å off the site.", "That near the conduction-band bottom, and at so high a charge, (0/−2) may not lie in the gap at all, given the error of the correction for the cell's size."], "on DD-RSH-CAM": ["Our DFT code then relaxed the perfect cell and five of the defect's structures in DD-RSH-CAM, on the same lattice. The perfect cell's atoms moved by up to 0.01 Å, which gained 0.00 eV, and the defect's structures were given the same moves beforehand. The valence-band top and the gap of 2.38 eV are DD-RSH-CAM's by our DFT code for the crystal's own cell, whose atoms were relaxed likewise, but on a k-mesh and with its symmetry kept. That hardly changed the gap. DD-RSH-CAM's share of exact exchange falls from 100% at short range to 12% at long range, which is the inverse of the crystal's electronic permittivity, and is half way between at 0.4 Å.", "At each structure's end our DFT code searched for a lower electronic state, with the net spin free. The atoms were held in that search, so it can miss a state that is lower only once they have moved. For the states that count it found none more than 0.03 eV lower.", "With r²SCAN, VASP also relaxed the states that are stable or nearly so in a larger supercell, of 96 atoms whose images lie 13.9 Å apart, and corrected them likewise. That changed their energies by +0.03 eV at +2, +0.12 eV at +1, +0.12 eV at 0, +0.09 eV at −1 and +0.15 eV at −2. DD-RSH-CAM wasn't run in that cell, and its energies at those charges are given the same changes. Any other charge takes the change of the nearest one that was repeated.", "As the Fermi level rises through the gap, the defect's charge goes from +2 to 0, then −2. (+2/0) lies 0.74 eV above the valence-band top and 1.63 eV below the conduction-band bottom. It takes more than one electron at once (negative U), and there the charge +1 lies 0.32 eV higher. (0/−2) lies 2.21 eV above the valence-band top and 0.17 eV below the conduction-band bottom. It takes more than one electron at once, but there the charge −1 lies 0.05 eV higher, so near that a negative U isn't shown.", "Counting from the valence-band top, the study from r²SCAN's energies, in HSE06's gap of 2.3 eV, has (+2/0) at 0.64 eV; (0/−1) at 2.17 eV; (−1/−2) at 2.20 eV. That puts (+2/0) 1.62 eV, (0/−1) 0.10 eV and (−1/−2) 0.07 eV below HSE06's conduction-band bottom.", "At a charge of +2, it has 1 Al at 1.69 Å, where P had 2 Al at 2.39 Å and 2 In at 2.54 Å (of which 2 In are now 3.00 Å away and 1 Al is now 3.66 Å away), and lies 0.8 Å off the site. At a charge of 0, it has 2 Al at 1.90 Å, where P had 2 Al at 2.39 Å and 2 In at 2.54 Å (of which 2 In are now 3.19 to 3.22 Å away), and lies 1.2 Å off the site. At a charge of −2, it has 1 Al at 1.69 Å and 1 In at 2.55 Å, where P had 2 Al at 2.39 Å and 2 In at 2.54 Å (of which 1 In is now 2.91 Å away and 1 Al is now 3.14 Å away), and lies 1.1 Å off the site, and one In atom has moved 1.1 Å towards the defect's site.", "The defect's own relaxation in DD-RSH-CAM gained 0.05 eV at +2, 0.02 eV at +1, 0.02 eV at 0, 0.02 eV at −1 and 0.05 eV at −2.", "The following capture's numbers are only for information, and aren't settled, since one of its two states isn't counted as stable. At a charge of +2 the defect can capture an electron from the conduction-band bottom, which frees 1.31 eV. The atoms then move, by 9.0 amu^½ Å in mass-weighted distance, and give 0.46 eV to phonons, so the emission peaks at 0.85 eV. Of that relaxation, 0.03 eV is the correction for the cell's size, mostly for the ions' polarisation beyond it. The motion and its forces are only those within the cell. By the forces that set off that motion, the phonons' mean energy is 15 meV, and so the Huang–Rhys factor is 31. That makes the band 0.20 eV wide at half its height in the cold, and 0.37 eV at 300 K. The two states' parabolas cross 0.38 eV up, which is the classical barrier to capture without light. Any error in DD-RSH-CAM's gap passes into these energies. This capture is at the level (+2/+1), 1.06 eV above the valence-band top and 1.31 eV below the conduction-band bottom. That isn't among the levels above, since the state at a charge of +1 misses being stable by 0.32 eV where it comes nearest. In that state, with one unpaired electron and 49% of the atoms' spin on two In, it has 2 Al at 1.92 Å, where P had 2 Al at 2.39 Å and 2 In at 2.54 Å (of which 2 In are now 3.34 Å away), and lies 1.0 Å off the site.", "That near the conduction-band bottom, and at so high a charge, (0/−2) may not lie in the gap at all, given the error of the correction for the cell's size."]}, "run_times": ["HSE06 single point, with a search for lower states, in our DFT code, 2 runs (48 atoms): 296 to 394 s each on 8 vCPUs (AMD EPYC, Intel Xeon).", "HSE06 relaxation, with a search for lower states, in our DFT code, 6 runs (48 atoms): 94 to 500 s each on 8 vCPUs (AMD EPYC, Intel Xeon).", "HSE06 band edges of the host in our DFT code, 2 runs (4 atoms): 7 s each on 16 vCPUs (AMD EPYC).", "HSE06 relaxation of the host's own cell in our DFT code (4 atoms): 10 s on 8 vCPUs (Intel Xeon).", "DD-RSH-CAM single point, with a search for lower states, in our DFT code, 2 runs (48 atoms): 434 to 1,013 s each on 8 vCPUs (Intel Xeon).", "DD-RSH-CAM relaxation, with a search for lower states, in our DFT code, 6 runs (48 atoms): 153 to 2,149 s each on 8 vCPUs (AMD EPYC, Intel Xeon).", "DD-RSH-CAM band edges of the host in our DFT code, 2 runs (4 atoms): 8 to 10 s each on 16 vCPUs (AMD EPYC).", "DD-RSH-CAM relaxation of the host's own cell in our DFT code (4 atoms): 28 s on 8 vCPUs (Intel Xeon).", "HSE06 single point of a reference in our DFT code, 2 runs (2 to 4 atoms): 5 to 20 s each on 8 vCPUs (AMD EPYC).", "r²SCAN single point, with a search for lower states, in our DFT code, 5 runs (48 atoms): 31 to 53 s each on 8 vCPUs (AMD EPYC, Intel Xeon).", "r²SCAN single point of a reference in our DFT code, 2 runs (2 to 4 atoms): 5 to 7 s each on 8 vCPUs (AMD EPYC, Intel Xeon).", "G₀W₀ of the host in our DFT code (4 atoms): 6 s on 16 vCPUs (AMD EPYC).", "G₀W₀ of a doped supercell in our DFT code, 3 runs (48 atoms): 91 to 146 s each on 16 vCPUs (Intel Xeon)."]}